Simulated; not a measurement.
{"formula": "Nb14InSn", "space_group": "Cmmm", "property": "relaxed structure and formation energy", "method": {"name": "r²SCAN", "program": "dft", "known_error": "On alloys and other crystals with few anions or none in our tests, it missed measured formation enthalpies by 0.05 eV per atom and volumes by 1.5% on average. Its competing phases and elements may have used any of our builds. Put on one zero, their energies agreed within 0.13 meV per atom in nine of ten, but about one magnetic run in fifty ended in another state."}, "notes": ["A learned potential took the relaxation's first steps, and DFT finished it. No distortion of lower symmetry was looked for, except any that an order of spins or orbitals brings, so the crystal may be unstable against one.", "The values with spin–orbit coupling rest on a further run, with no atom moved. All the others leave it out.", "The hull is built from a list of measured and predicted phases of these elements, in the same method. Most of those were relaxed by a learned potential and then loosely by DFT, which in a few left the potential's cell as it was.", "In our tests the cohesive energies of 22 transition metals missed by 0.4 eV per atom on average, and a compound carries its elements' errors in proportion.", "The states at the Fermi level are averaged over about 0.1 eV.", "A label such as Nb1 counts that element's sites, in the structure's order.", "The formation energy is relative to bcc Nb, tetragonal In and grey Sn.", "Our list of phases has no other structure of this formula, so none was compared.", "r²SCAN puts grey tin, the reference for Sn, about 0.1 eV per atom too far below white tin, the metal (against the real difference in Mehl et al., arXiv:2010.07168). So a metal's formation energy can be about 0.1 eV too high for each Sn atom, as our fit to measured intermetallics also finds, with a wide scatter. That changes its energy above the hull only where elemental Sn is a competing phase."], "values": {"formation_energy_eV_per_atom": -0.05, "energy_above_hull_meV_per_atom": 28, "cohesive_energy_eV_per_atom": 6.03, "band_gap_eV": 0.0, "states_at_fermi_level_per_eV_per_atom": 1.04, "unenhanced_sommerfeld_coefficient_mJ_per_K2_per_mol_of_atoms": 2.45, "density_g_per_cm3": 8.66, "volume_Å3_per_atom": 18.38, "magnetic_order": "none", "formation_energy_with_spin_orbit_eV_per_atom": -0.051, "band_gap_with_spin_orbit_eV": 0.0, "states_at_fermi_level_with_spin_orbit_per_eV_per_atom": 1.04, "dimensions_of_bonding": 3, "is_polar": false, "nearest_neighbours_Å": {"Nb–Nb": 2.8, "Nb–In": 2.89, "Nb–Sn": 2.89}, "neighbours": {"Nb1 and Nb2": "14 Nb (8 at 2.80 to 2.89 and 6 at 3.31 to 3.44 Å)", "Nb3": "14 Nb at 2.89 to 3.44 Å", "Nb4": "10 Nb (4 at 2.83, 4 at 3.34 and 2 at 3.44 Å), 2 In at 2.89 Å and 2 Sn at 2.89 Å", "Nb5": "12 Nb (8 at 2.83 to 2.92 and 4 at 3.31 to 3.44 Å), 1 Sn at 3.22 Å and 1 In at 3.23 Å", "Nb6": "12 Nb at 2.80 to 3.44 Å, 1 In at 2.95 Å and 1 Sn at 2.95 Å", "In": "12 Nb (4 at 2.89, 4 at 2.95 and 4 at 3.23 Å) and 2 Sn at 3.44 Å", "Sn": "12 Nb (4 at 2.89, 4 at 2.95 and 4 at 3.22 Å) and 2 In at 3.44 Å"}, "lowest_mixture_of_other_formulas": [{"formula": "Nb", "share_of_atoms": 0.5}, {"formula": "Nb3In", "space_group": "P4/mmm", "share_of_atoms": 0.25, "formation_energy_eV_per_atom": -0.085, "structure_is_from": "Alexandria"}, {"formula": "Nb3Sn", "space_group": "Pm-3n", "share_of_atoms": 0.25, "formation_energy_eV_per_atom": -0.226, "structure_is_from": "the Materials Project"}], "energy_above_that_mixture_meV_per_atom": 28}, "structure": {"cell": {"a": 6.878, "b": 9.279, "c": 9.215}, "sites": [["Nb", "2a", 0, 0, 0], ["Nb", "2b", 0.5, 0, 0], ["Nb", "4e", 0.25, 0.25, 0], ["Nb", "4f", 0.25, 0.25, 0.5], ["Nb", "8n", 0, 0.2493, 0.2566], ["Nb", "8o", 0.2501, 0, 0.2398], ["In", "2c", 0.5, 0, 0.5], ["Sn", "2d", 0, 0, 0.5]], "relaxed_in": "r²SCAN", "before_relaxation": {"source": "a calculated one from the Alexandria database", "space_group": "Cmmm", "cell": {"a": 6.905, "b": 9.332, "c": 9.247}, "sites": [["Nb", "2a", 0, 0, 0], ["Nb", "2b", 0.5, 0, 0], ["Nb", "4e", 0.25, 0.25, 0], ["Nb", "4f", 0.25, 0.25, 0.5], ["Nb", "8n", 0, 0.2494, 0.2562], ["Nb", "8o", 0.25, 0, 0.2389], ["In", "2c", 0.5, 0, 0.5], ["Sn", "2d", 0, 0, 0.5]]}}, "notes_on_the_results": {"notes": ["The relaxed crystal is itself among the listed phases, one from Alexandria.", "No lower state came from starting with parallel or opposed spins."]}, "run_times": {"relaxation_and_ground_state": ["The learned potential PET-MAD, first guess at the structure, which DFT may not use (16 atoms): 10 s on 4 vCPUs (AMD EPYC).", "r²SCAN single point, 2 runs (16 atoms): 15 s (108 k-points, light settings) and 22 s (32 k-points, spin-polarised) on 4 vCPUs (Intel Xeon).", "r²SCAN single point, 13 runs (16 atoms): from 8 s to 60 s (both of those: 108 k-points, spin-polarised, light settings) on 16 vCPUs, summing to 4.2 min.", "r²SCAN relaxation, 2 runs (16 atoms): 23 s (144 k-points, 7 steps) and 55 s (768 k-points, 4 steps) on 16 vCPUs (Intel Xeon).", "r²SCAN single point with band energies (16 atoms, 144 k-points, bands at 140 k-points): 12 s on 16 vCPUs (AMD EPYC).", "r²SCAN single point with density of states (16 atoms, 108 k-points, 864-point k-mesh for the density of states): 28 s on 16 vCPUs (Intel Xeon).", "r²SCAN+SOC single point with density of states (16 atoms, 108 k-points, 864-point k-mesh for the density of states): 59 s on 16 vCPUs (AMD EPYC).", "Together these used 2.0 vCPU-hours."]}}